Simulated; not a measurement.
{"formula": "NaLiBrCl", "space_group": "P6_3mc", "property": "effective masses", "method": {"name": "r²SCAN+rVV10 without spin–orbit coupling or phonons, as the bare bands' conductivity masses, averaged over each edge's carriers at 300 K", "program": "The DFT code and BoltzTraP2 26.3.1", "known_error": "We have no test on bands as narrow as its holes', whose masses depend strongly on the functional, and whose real carriers often hop as small polarons, while in our tests the electrons' masses of 12 semiconductors were 8% off HSE06's."}, "notes": ["A carrier's mass is the harmonic mean over directions.", "The distance to the next band is the least at one k-point, among the states within 0.1 eV of the edge.", "Spin–orbit coupling splits a degenerate valence top, and can make the holes' density-of-states mass lighter.", "The remaining notes are on the crystal's structure and ground state.", "The gap of a halide in r²SCAN+rVV10 is typically 25 to 35% too narrow, by our tests."], "structure": {"cell": {"a": 4.078, "c": 13.194}, "sites": [["Na", "2b", "1/3", "2/3", 0], ["Li", "2a", 0, 0, 0.2354], ["Br", "2b", "1/3", "2/3", 0.6538], ["Cl", "2a", 0, 0, 0.406]], "relaxed_in": "r²SCAN+rVV10", "starting_structure": "a calculated one from the Alexandria database"}, "values": {"electron_mass_mₑ": 0.42, "electron_masses_by_direction_mₑ": {"in the ab plane": 0.39, "along c": 0.48}, "electron_density_of_states_mass_mₑ": 0.41, "effective_density_of_conduction_states_at_300_K_per_cm3": 6.6e+18, "conduction_bottom_at": "Γ", "distance_to_the_next_conduction_band_eV": 0.62, "hole_mass_mₑ": 3.6, "hole_masses_by_direction_mₑ": {"in the ab plane": 3.1, "along c": 5.4}, "hole_density_of_states_mass_mₑ": 5.7, "effective_density_of_valence_states_at_300_K_per_cm3": 3.4e+20, "valence_top_at": "Γ", "distance_to_the_next_valence_band_eV": 0.0}, "ground_state": {"method": "r²SCAN+rVV10", "program": "dft", "energy_above_hull_meV_per_atom": 56, "magnetic_order": "none"}, "notes_on_the_results": {"notes": ["Two bands meet at the valence top, to within 5 meV."]}, "run_times": {"this_property": ["r²SCAN+rVV10 single point with band energies, 3 runs (8 atoms, 72 k-points): from 11 s (bands at 40 k-points) to 19 s (bands at 42 k-points) on 4 vCPUs (Intel Xeon), summing to 47 s.", "r²SCAN+rVV10 single point with band energies, 2 runs (8 atoms, 72 k-points, bands at 320 k-points): 14 to 16 s each on 16 vCPUs (Intel Xeon).", "BoltzTraP2, band interpolation and Boltzmann transport (8 atoms, 12 bands, 157 irreducible k-points): 8 s on 4 vCPUs (AMD EPYC).", "Together these used 12 vCPU-minutes."]}}